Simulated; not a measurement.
{"formula": "MgZnS2", "space_group": "P-4m2", "property": "spin–orbit splittings at the band edges", "method": {"name": "r²SCAN with spin–orbit coupling", "program": "dft", "known_error": "In our tests on 11 semiconductors with no atom heavier than tellurium, r²SCAN's split-off energies were typically 5% under the measured ones (in Carrier and Wei, arXiv:cond-mat/0403409), while its gaps are usually too narrow, and its spin splittings have had only one test against measurement (Sakano et al., arXiv:1205.3005)."}, "notes": ["The bands, and so the gap, were made self-consistent with spin–orbit coupling, with no atom moved.", "The remaining notes are on the crystal's structure and ground state.", "The gap in r²SCAN is typically 20 to 30% too narrow, by our tests."], "structure": {"cell": {"a": 3.901, "c": 5.545}, "sites": [["Mg", "1a", 0, 0, 0], ["Zn", "1c", 0.5, 0.5, 0.5], ["S", "2g", 0, 0.5, 0.2626]], "relaxed_in": "r²SCAN", "starting_structure": "a calculated one from the Materials Project"}, "values": {"r²SCAN_gap_without_the_coupling_eV": 3.23, "r²SCAN_gap_with_the_coupling_eV": 3.2, "valence_top_at": "Γ", "conduction_bottom_at": "Γ", "valence_split_off_energy_eV": 0.066, "valence_spin_splitting_meV": 0, "valence_spin_splitting_coefficient_α_eV_Å": "under 0.05", "conduction_spin_splitting_meV": 0, "conduction_spin_splitting_coefficient_α_eV_Å": "under 0.05"}, "ground_state": {"method": "r²SCAN", "program": "dft", "energy_above_hull_meV_per_atom": 31, "magnetic_order": "none"}, "notes_on_the_results": {"notes": ["Without the coupling, the valence edge at Γ has three levels within 4.3 meV. With it, the second pair of levels there lies 3.0 meV lower than the first, and the third 68 meV lower. That fits one threefold level which the crystal field has split, with a split-off energy of 66 meV, though the levels' orbitals weren't examined.", "Without the coupling, the conduction edge isn't a threefold level that lies clear of the other bands, so it gets no split-off energy.", "Spins at the valence edge: the band's two branches lie within 1 meV of each other. Near Γ they have no splitting that is linear in k, or one with a coefficient under 0.05 eV Å.", "Spins at the conduction edge: the band's two branches lie within 1 meV of each other. Near Γ they have no splitting that is linear in k, or one with a coefficient under 0.05 eV Å."]}, "run_times": {"this_property": ["r²SCAN+SOC single point with band energies (4 atoms, 96 k-points, with a search for the band edges): 23 s on 4 vCPUs (AMD EPYC)."]}}